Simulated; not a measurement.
{"material": "ZrO2 with Mg on 3.12% of the cation sites and compensating vacancies on 1.56% of the O sites, as a (111) film at 0% biaxial strain", "series": ["Fluorite oxides with 1 Mg on cation sites and 1 anion vacancy, in a cell of 32 formula units, as a (111) film at 0% strain: the host changes", "ZrO2 with 1 X on cation sites and 1 anion vacancy, in a cell of 32 formula units, as a (111) film at 0% strain: the element X changes", "ZrO2 with n Mg on cation sites and n anion vacancies, in a cell of 32 formula units, as a (111) film at 0% strain: the number n changes", "ZrO2 with 1 Mg on cation sites and 1 anion vacancy, in a cell of 32 formula units, as a (111) film: the strain changes"], "method": "Plane-wave PAW DFT in our DFT code, with static nuclei, in a neutral periodic cell of 32 formula units, Zr31MgO63. Structures were searched with the learned potential PET-MAD, which also proposed the steps, and relaxed on r²SCAN+rVV10's forces at the k-point (¼, ¼, ¼). Values in r²SCAN, PBEsol and LDA are each relaxed again in that functional, on its own lattice, and HSE06's are single points on the r²SCAN+rVV10 structures. Energies, gaps and charges are taken on four k-points that include Γ, after a search for lower electronic states, which also tries spin in the main method, and in the others if the gap is narrow. A gap is between the last filled and the first empty level there, a defect's included. The smooth cutoff is centred at 570 eV, or 510 eV in HSE06. The film is a bulk cell with no surfaces, whose plane is held at this strain from the same composition's stress-free polar phase (positive is tensile). It can stretch and shear out of that plane. The polar phase's long axis is a, its polar and spacer layers alternate along b, and its polar axis is c. Space groups are those of the pure oxides. The starting state was tested for a plateau by relaxing its atoms further, towards 0.001 eV/Å, and then its cell if they moved, and any fall of over 0.5 meV per formula unit was kept. The reversed states and any minimum on a route weren't tested so. The cations are in one fixed quasi-random arrangement. Coordinations are Hoppe's effective ones, with their weighted bond lengths. The dopants' and vacancies' sites aren't searched again in the reversed state, so it can differ in energy. Uniform reversal is a climbing elastic band on which the rows of anions along c are held in step, as is the ions' net shift along a and b. The atoms are otherwise free. A barrier is its top over the starting state. That top wasn't tested for a second unstable direction, so a lower way may lie beside it. The polarisation is half the charge that a reversal moves along c, by Berry phases. Those phases, and the images' and the reversed state's energies, are at (¼, ¼, ¼). The steepest slope is the field along c at which the band's own path would run downhill throughout. Nothing is relaxed in a field, so it only estimates the intrinsic coercive field. Real films switch by nuclei and moving walls, at lower fields. The free path holds no atoms, and its barrier depends on the cell's size. It was searched with PET-MAD, on which its way between the saddles rests. The other methods have only the saddle that is highest in the main one.", "known_errors": ["The checks against measurements give mean differences, for r²SCAN+rVV10 unless another method is named. Our marks were set beforehand. A value's is in brackets, and changes between compositions or stresses have to be within 50% of their size, with 80% going the right way.", "The polarisation by the tetragonal route, against spontaneous ones inferred from Y-doped HfO2 films: 12% off on 3 values (mark 20%). This met our marks.", "That polarisation, against √3 times the remanent one of (111) HfO2 films with Ce, Y or Zr: 2.1 times as large on 5 values (mark 20%); the changes are 46% off; 2 of 2 go the right way. This missed our marks. A remanent value counts only the part of a film that is polar and switches.", "The steepest slope of a uniform reversal's energy against its polarisation, on the route where it's least, against the coercive fields along c of (111) HfO2 films with Ce, Y or Zr: 7.7 times as large on 5 values (mark 50%). This missed our marks. Films switch by nuclei and moving walls.", "Barriers have no measured values. Other dopants weren't checked, nor the effects of vacancies or strain.", "VASP's r²SCAN+rVV10 differs by 4% on 22 barriers (of 74 meV per formula unit on average).", "In undoped crystals, on 24 barriers (of 106 meV per formula unit on average), the differences from the RPA are 5% for r²SCAN+rVV10, 7% for r²SCAN, 5% for PBEsol, 9% for LDA and 12% for HSE06.", "The free path is searched twice, the second time harder, and the lower sound one is kept. ", "Our DFT code warns that the Berry phases' mesh is coarse, but 2×2×4 k-points changed 15 polarisations by 0.3% at most.", "Another quasi-random arrangement of the dopants changed 48 uniform barriers by 11% on average, and 37 meV per formula unit at most."], "starting_state": {"r²SCAN+rVV10": {"a_b_c_A": [5.264, 5.064, 5.091], "volume_per_cation_site_A3": 33.93, "by_element": {"Mg": {"coordination": 5.5, "bond_A": 2.106, "bader_charge_e": 1.77}, "Zr": {"coordination": 6.7, "bond_A": 2.143, "bader_charge_e": 2.69}, "O": {"coordination": 3.4, "bond_A": 2.142, "bader_charge_e": -1.35}}, "mean_anion_shifts_from_fluorite_A": {"tetragonal_along_a": 0.347, "polar_along_c": 0.272, "antipolar_along_c": 0.269}, "mean_stress_in_the_plane_GPa": 0.3}, "gap_eV": {"r²SCAN+rVV10": 4.0, "HSE06": 5.14}}, "uniform_reversal": {"by the tetragonal structure": {"motion": "The threefold oxygens go back through their fluorite sites, and the same layers end polar.", "barrier_meV_per_formula_unit": {"r²SCAN+rVV10": 31.2, "r²SCAN": 31.2, "PBEsol": 30.5, "LDA": 26.5, "HSE06": 30.6}, "polarisation_uC_per_cm2": {"r²SCAN+rVV10": 49.1, "r²SCAN": 47.2, "PBEsol": 49.9, "LDA": 51.5}, "steepest_slope_as_a_field_there_and_back_MV_per_cm": {"r²SCAN+rVV10": [8.9, 7.1], "r²SCAN": [8.9, 7.0], "PBEsol": [8.7, 7.1], "LDA": [8.4, 7.2]}, "reversed_state's_energy_meV_per_formula_unit": {"r²SCAN+rVV10": 8.1, "r²SCAN": 8.1, "PBEsol": 7.3, "LDA": 7.4}, "r²SCAN+rVV10": {"tetragonal_minimum": "yes", "polarisation_normal_to_the_film_uC_per_cm2": 28.6, "anions'_mean_travel_against_the_cations_A": 0.536, "effective_charge_of_an_anion_over_that_travel_e": -1.97, "images": {"charge_switched_uC_per_cm2": [0.0, 6.7, 13.3, 20.0, 25.7, 37.0, 47.9, 61.1, 73.9, 79.0, 85.1, 91.7, 98.3], "energy_meV_per_formula_unit": [0.0, 5.6, 17.6, 27.6, 30.5, 23.0, 16.4, 23.7, 31.2, 29.4, 22.7, 13.0, 8.1], "largest_force_left_eV_per_A": 0.03}}, "top": {"r²SCAN+rVV10": {"a_b_c_A": [5.231, 5.076, 5.098], "angles_deg": [89.8, 90.3, 90.1], "volume_per_cation_site_A3": 33.84, "by_element": {"Mg": {"coordination": 5.5, "bond_A": 2.11, "bader_charge_e": 1.77}, "Zr": {"coordination": 6.4, "bond_A": 2.137, "bader_charge_e": 2.69}, "O": {"coordination": 3.3, "bond_A": 2.137, "bader_charge_e": -1.35}}, "mean_anion_shifts_from_fluorite_A": {"tetragonal_along_a": 0.294, "polar_along_c": -0.125, "antipolar_along_c": -0.105}, "mean_stress_in_the_plane_GPa": -0.4}, "gap_eV": {"r²SCAN+rVV10": 4.31, "HSE06": 5.44}}}, "with the layers changing roles": {"motion": "The spacer layers turn polar as the polar ones turn into spacers. Halfway is the Pbcn structure, or the tetragonal one where the antipolar shift vanishes.", "barrier_meV_per_formula_unit": {"r²SCAN+rVV10": 42.7, "r²SCAN": 41.0, "PBEsol": 42.0, "LDA": 41.0, "HSE06": 40.6}, "polarisation_uC_per_cm2": {"r²SCAN+rVV10": 50.0, "r²SCAN": 47.6, "PBEsol": 50.2, "LDA": 52.1}, "steepest_slope_as_a_field_there_and_back_MV_per_cm": {"r²SCAN+rVV10": [8.9, 7.0], "r²SCAN": [9.1, 6.6], "PBEsol": [8.9, 6.9], "LDA": [9.1, 6.7]}, "reversed_state's_energy_meV_per_formula_unit": {"r²SCAN+rVV10": 19.3, "r²SCAN": 19.0, "PBEsol": 19.8, "LDA": 21.6}, "antipolar_shift_near_halfway_A": {"r²SCAN+rVV10": 0.01, "r²SCAN": 0.01, "PBEsol": 0.01, "LDA": 0.01}, "r²SCAN+rVV10": {"polarisation_normal_to_the_film_uC_per_cm2": 29.2, "anions'_mean_travel_against_the_cations_A": 0.546, "effective_charge_of_an_anion_over_that_travel_e": -1.97, "images": {"charge_switched_uC_per_cm2": [0.0, 8.7, 17.2, 26.9, 35.5, 42.0, 46.0, 51.9, 59.3, 67.6, 76.1, 90.9, 100.0], "energy_meV_per_formula_unit": [0.0, 8.9, 24.3, 31.7, 27.0, 21.6, 19.2, 19.8, 26.7, 37.5, 42.7, 26.9, 19.3], "largest_force_left_eV_per_A": 0.08}}, "top": {"r²SCAN+rVV10": {"a_b_c_A": [5.254, 5.078, 5.095], "angles_deg": [89.8, 90.1, 89.9], "volume_per_cation_site_A3": 33.98, "by_element": {"Mg": {"coordination": 4.8, "bond_A": 2.077, "bader_charge_e": 1.77}, "Zr": {"coordination": 6.3, "bond_A": 2.133, "bader_charge_e": 2.69}, "O": {"coordination": 3.2, "bond_A": 2.133, "bader_charge_e": -1.35}}, "mean_anion_shifts_from_fluorite_A": {"tetragonal_along_a": 0.308, "polar_along_c": -0.137, "antipolar_along_c": 0.115}, "mean_stress_in_the_plane_GPa": -0.2}, "gap_eV": {"r²SCAN+rVV10": 4.25, "HSE06": 5.37}}}, "across the cation planes": {"motion": "The threefold oxygens go on through a plane of cations, by the Pbcm structure. That moves charge the opposite way to the other two routes.", "barrier_meV_per_formula_unit": {"r²SCAN+rVV10": 127.7, "r²SCAN": 138.2, "PBEsol": 131.5, "LDA": 130.5, "HSE06": 156.7}, "polarisation_uC_per_cm2": {"r²SCAN+rVV10": 65.6, "r²SCAN": 67.0, "PBEsol": 65.5, "LDA": 65.5}, "steepest_slope_as_a_field_there_and_back_MV_per_cm": {"r²SCAN+rVV10": [14.1, 13.6], "r²SCAN": [14.8, 14.3], "PBEsol": [14.7, 14.1], "LDA": [15.1, 14.4]}, "reversed_state's_energy_meV_per_formula_unit": {"r²SCAN+rVV10": 0.0, "r²SCAN": 0.0, "PBEsol": 0.0, "LDA": 0.0}, "r²SCAN+rVV10": {"polarisation_normal_to_the_film_uC_per_cm2": 38.3, "anions'_mean_travel_against_the_cations_A": 0.707, "effective_charge_of_an_anion_over_that_travel_e": -2.0, "images": {"charge_switched_uC_per_cm2": [0.0, 8.1, 18.2, 31.4, 47.2, 64.8, 83.0, 99.3, 112.7, 123.2, 131.3], "energy_meV_per_formula_unit": [0.0, 7.6, 31.0, 69.5, 109.7, 127.3, 109.6, 70.3, 31.8, 7.6, 0.0], "largest_force_left_eV_per_A": 0.05}}, "top": {"r²SCAN+rVV10": {"a_b_c_A": [5.292, 5.019, 5.028], "angles_deg": [91.2, 90.4, 90.1], "volume_per_cation_site_A3": 33.38, "by_element": {"Mg": {"coordination": 5.0, "bond_A": 2.035, "bader_charge_e": 1.76}, "Zr": {"coordination": 6.1, "bond_A": 2.126, "bader_charge_e": 2.67}, "O": {"coordination": 3.1, "bond_A": 2.112, "bader_charge_e": -1.34}}, "mean_anion_shifts_from_fluorite_A": {"tetragonal_along_a": 0.35, "polar_along_c": 0.614, "antipolar_along_c": 0.614}, "mean_stress_in_the_plane_GPa": 1.7}, "gap_eV": {"r²SCAN+rVV10": 3.83, "HSE06": 4.91}}}}, "easiest_uniform_route": {"r²SCAN+rVV10": "by the tetragonal structure", "r²SCAN": "by the tetragonal structure", "PBEsol": "by the tetragonal structure", "LDA": "by the tetragonal structure", "HSE06": "by the tetragonal structure"}, "lowest_free_path_found": {"search": "PET-MAD relaxed 14 paths, towards 3 reversed states. The one that was kept, by its r²SCAN+rVV10 top, began as the route by the tetragonal structure, taken as a moving front. It has 2 high summits in PET-MAD, of which r²SCAN+rVV10 refined 1.", "barrier_meV_per_formula_unit": {"r²SCAN+rVV10": 28.6, "r²SCAN": 29.3, "PBEsol": 28.0, "LDA": 22.9, "HSE06": 29.3}, "note": "Its rows of oxygen are in step at its top, as at a saddle of uniform reversal, though a single atom can lead the motion there. That top is lower than the bands above found.", "r²SCAN+rVV10": {"barrier_eV_per_cell": 0.92, "rows_of_oxygen_at_the_top": {"under a fifth of the way": 0, "on their way": 7, "over four fifths of the way": 1}}, "top": {"r²SCAN+rVV10": {"a_b_c_A": [5.227, 5.08, 5.098], "angles_deg": [89.7, 90.3, 90.2], "volume_per_cation_site_A3": 33.84, "by_element": {"Mg": {"coordination": 5.4, "bond_A": 2.107, "bader_charge_e": 1.77}, "Zr": {"coordination": 6.4, "bond_A": 2.14, "bader_charge_e": 2.69}, "O": {"coordination": 3.3, "bond_A": 2.14, "bader_charge_e": -1.35}}, "mean_anion_shifts_from_fluorite_A": {"tetragonal_along_a": 0.29, "polar_along_c": -0.114, "antipolar_along_c": -0.094}, "mean_stress_in_the_plane_GPa": 0.1}, "gap_eV": {"r²SCAN+rVV10": 4.39, "HSE06": 5.52}}}, "changes": {"from": "ZrO2 with Mg on 3.12% of the cation sites and compensating vacancies on 1.56% of the O sites, stress-free", "the barrier to uniform reversal by the tetragonal structure, in meV per formula unit": {"r²SCAN+rVV10": 0.4, "r²SCAN": 0.3, "PBEsol": 0.4, "LDA": 0.2, "HSE06": 0.1, "methods_agree_on_the_sign": "too close to tell"}, "the barrier to uniform reversal with the layers changing roles, in meV per formula unit": {"r²SCAN+rVV10": 1.5, "r²SCAN": 1.3, "PBEsol": 1.6, "HSE06": 1.0, "methods_agree_on_the_sign": "too close to tell"}, "the barrier to uniform reversal across the cation planes, in meV per formula unit": {"r²SCAN+rVV10": 2.8, "r²SCAN": 2.3, "PBEsol": 2.2, "LDA": 3.9, "HSE06": 1.7, "methods_agree_on_the_sign": "too close to tell"}, "the barrier on the lowest free path found, in meV per formula unit": {"r²SCAN+rVV10": 0.3, "r²SCAN": 0.3, "PBEsol": 0.3, "LDA": 0.3, "HSE06": 0.5, "methods_agree_on_the_sign": "too close to tell", "note": "The two paths differ in kind, as only one has its rows in step at its top."}, "the polarisation that reverses by the tetragonal structure, in μC/cm²": {"r²SCAN+rVV10": -0.2, "r²SCAN": -0.2, "PBEsol": -0.1, "LDA": -0.2, "methods_agree_on_the_sign": "too close to tell"}, "the polarisation that reverses across the cation planes, in μC/cm²": {"r²SCAN+rVV10": 0.0, "r²SCAN": 0.0, "PBEsol": 0.1, "LDA": 0.0, "methods_agree_on_the_sign": "too close to tell"}}, "r²SCAN+rVV10_structure_at_the_top_by_the_tetragonal_structure": {"cell_A": [[10.462, 0.035, 0.008], [-0.06, 10.152, 0.008], [-0.06, 0.035, 10.195]], "fractional_positions": {"Mg": "0.9969 0.0187 0.0434", "Zr": "0.9904 0.0043 0.5292; 0.0055 0.2418 0.2750; 0.0105 0.2368 0.7839; 0.9905 0.5060 0.0283; 0.9949 0.4932 0.5163; 0.0088 0.7551 0.2695; 0.0201 0.7300 0.7597; 0.2539 0.0022 0.2710; 0.2584 0.0061 0.7828; 0.2406 0.2446 0.0277; 0.2381 0.2464 0.5295; 0.2514 0.5048 0.2764; 0.2638 0.5053 0.7824; 0.2375 0.7517 0.0268; 0.2464 0.7517 0.5236; 0.4938 0.0069 0.0278; 0.4876 0.0094 0.5265; 0.5019 0.2493 0.2754; 0.5077 0.2532 0.7764; 0.4900 0.5090 0.0326; 0.4894 0.5043 0.5241; 0.5062 0.7482 0.2797; 0.5158 0.7477 0.7773; 0.7570 0.0010 0.2681; 0.7448 0.0121 0.7649; 0.7463 0.2410 0.0235; 0.7428 0.2514 0.5189; 0.7545 0.5021 0.2753; 0.7621 0.5051 0.7744; 0.7417 0.7440 0.0330; 0.7506 0.7494 0.5248", "O": "0.1446 0.1268 0.1575; 0.1003 0.1166 0.4026; 0.1417 0.1106 0.6516; 0.1094 0.1110 0.9050; 0.0850 0.3658 0.1308; 0.1537 0.3672 0.3853; 0.0796 0.3506 0.6268; 0.1690 0.3536 0.8728; 0.1405 0.6205 0.1461; 0.1013 0.6193 0.3951; 0.1501 0.6152 0.6483; 0.1116 0.6073 0.8962; 0.0952 0.8687 0.1298; 0.1628 0.8611 0.3751; 0.0892 0.8537 0.6169; 0.1534 0.8549 0.8690; 0.3933 0.1351 0.1470; 0.3484 0.1341 0.3973; 0.3913 0.1395 0.6486; 0.3579 0.1387 0.8994; 0.3343 0.3934 0.1273; 0.4055 0.3901 0.3778; 0.3322 0.3940 0.6271; 0.4192 0.3984 0.8771; 0.3902 0.6379 0.1510; 0.3521 0.6329 0.3977; 0.4015 0.6385 0.6487; 0.3597 0.6415 0.9000; 0.3416 0.8926 0.1248; 0.4104 0.8884 0.3816; 0.3367 0.8949 0.6283; 0.4184 0.8948 0.8748; 0.6425 0.1149 0.1443; 0.5995 0.1183 0.3941; 0.6390 0.1274 0.6432; 0.6042 0.1172 0.8945; 0.5851 0.3588 0.1257; 0.6528 0.3656 0.3793; 0.5853 0.3697 0.6304; 0.6713 0.3560 0.8722; 0.6384 0.6167 0.1541; 0.6030 0.6216 0.4043; 0.6528 0.6285 0.6542; 0.6106 0.6158 0.9031; 0.5909 0.8616 0.1299; 0.6636 0.8613 0.3786; 0.5952 0.8752 0.6335; 0.6798 0.8613 0.8799; 0.8883 0.1417 0.1519; 0.8502 0.1255 0.4006; 0.8896 0.1324 0.6485; 0.8572 0.1148 0.8976; 0.8311 0.3971 0.1199; 0.9017 0.3801 0.3767; 0.8316 0.3921 0.6230; 0.9176 0.3904 0.8760; 0.8909 0.6347 0.1492; 0.8507 0.6274 0.3987; 0.9021 0.6235 0.6421; 0.8648 0.6522 0.8931; 0.8448 0.8892 0.1221; 0.9077 0.8820 0.3875; 0.8514 0.8774 0.6568"}}, "run_times": ["tighter r²SCAN+rVV10 relaxations of the phases in our DFT code, 6 runs (95 atoms): 39 to 95 s each on 8 vCPUs (AMD EPYC, Intel Xeon).", "one route's r²SCAN+rVV10 relaxations and elastic bands in our DFT code, with starts and steps from PET-MAD, 3 runs (95 atoms): 893 to 2,187 s each on 8 vCPUs (Intel Xeon).", "a search for paths with PET-MAD, and its r²SCAN+rVV10 saddles in our DFT code, 2 runs (95 atoms): 1,855 to 2,667 s each on 16 vCPUs (Intel Xeon).", "r²SCAN+rVV10 single points in our DFT code, with a search for lower electronic states and Bader charges (95 atoms): 3,652 s on 8 vCPUs (Intel Xeon).", "the phases, bands and saddle relaxed again in r²SCAN, in our DFT code, with steps from PET-MAD (95 atoms): 3,185 s on 8 vCPUs (Intel Xeon).", "tighter r²SCAN relaxations of the phases in our DFT code (95 atoms): 550 s on 8 vCPUs (Intel Xeon).", "r²SCAN single points in our DFT code, with a search for lower electronic states (95 atoms): 1,698 s on 8 vCPUs (Intel Xeon).", "the phases, bands and saddle relaxed again in PBEsol, in our DFT code, with steps from PET-MAD (95 atoms): 2,695 s on 8 vCPUs (Intel Xeon).", "tighter PBEsol relaxations of the phases in our DFT code (95 atoms): 189 s on 8 vCPUs (Intel Xeon).", "PBEsol single points in our DFT code, with a search for lower electronic states (95 atoms): 436 s on 8 vCPUs (Intel Xeon).", "the phases, bands and saddle relaxed again in LDA, in our DFT code, with steps from PET-MAD (95 atoms): 3,218 s on 8 vCPUs (Intel Xeon).", "tighter LDA relaxations of the phases in our DFT code (95 atoms): 300 s on 8 vCPUs (Intel Xeon).", "LDA single points in our DFT code, with a search for lower electronic states (95 atoms): 136 s on 8 vCPUs (Intel Xeon).", "HSE06 single points in our DFT code, with a search for lower electronic states (95 atoms): 2,063 s on 16 vCPUs (AMD EPYC).", "r²SCAN+rVV10 single points in our DFT code, with a search for lower electronic states and Berry phases (95 atoms): 1,915 s on 8 vCPUs (Intel Xeon).", "r²SCAN single points in our DFT code, with a search for lower electronic states and Berry phases (95 atoms): 4,115 s on 8 vCPUs (Intel Xeon).", "PBEsol single points in our DFT code, with a search for lower electronic states and Berry phases (95 atoms): 1,014 s on 8 vCPUs (Intel Xeon).", "LDA single points in our DFT code, with a search for lower electronic states and Berry phases (95 atoms): 364 s on 8 vCPUs (Intel Xeon)."]}